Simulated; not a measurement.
{"material": "amorphous SiO₂/largely crystalline HfO₂ with an oxide layer of Ce, at 3.6×10¹⁴ cations/cm²", "family": "thinner and thicker dipole layers between amorphous silica and largely crystalline hafnia", "design": {"dopant": "Ce", "codopant": null, "share": 50, "cations": 4}, "added_cations_1e14_per_cm2": {"Ce": 3.63}, "method": "Learned potentials made this structure. NEP89 quenched the two films, and PET-MAD relaxed them, and then, with every mass set to 25 u, melted the middle of the stack at 5000 K, held it at 3200 K for 4.5 ps, cooled it to 1400 K in 9 ps and then to 100 K, and relaxed it. r²SCAN at 500 eV (PAW, Γ point, dipole correction) then relaxed it for up to 12 steps, towards 0.12 eV/Å. Atoms tagged 0 stayed where the potentials put them, and those tagged 2 moved as one body. The undoped stacks' and crystalline oxides' values were calculated beforehand in the DFT code, with the same PAW files. A threshold shift is the vacuum step of a blank, which is the same stack with a layer of HfO₂, less this stack's. The blank's layer has as many cations as this one. What HSE06 adds to the blank is taken from a blank with eight. No cell was tested for whether bonds still join the silica to the hafnia.", "check_against_measurements": "At this dose the method failed its check. With La, Al and Y, mean shifts from the blank were 0.165 V off, where predicting no shift gives 0.166, though the three came out in the measured order. From the stack with no layer, which wasn't the check's zero, they were 0.05 V off. The measured values were interpolated or scaled from other doses, and the other elements and quantities are unchecked at this one. No measured shift was compared for Ce.", "limits": "There is no silicon channel, gate metal or fixed charge, and the layer was put at the interface by hand. The potentials have no explicit long-range electrostatics. PET-MAD's energies favour large dipoles more than r²SCAN's do, so it probably exaggerates differences between layers. The slab's free faces can set its gap. The melt's height is fixed by an assumed volume for each oxide, which the added thickness mostly repeats.", "note": "This is one small glass. Its step scatters from glass to glass by 0.6 to 1.2 V, depending on the layer, so only the mean of many is a prediction. A state's shares are as the DFT code divides it among the atoms, and another division would give other shares.", "zero_of_the_shifts": "The blank only adds HfO₂ to HfO₂, which should shift nothing, yet its vacuum step lies 0.21 ± 0.05 V from that of the stack with no layer, for an unknown cause. So the zero of these shifts is unsure by about that much, and those from the blank were mostly more negative than the measured ones.", "threshold_shift_of_all_cells_V": {"mean": -0.343, "standard_error": 0.061, "cells": 125, "mean_from_the_stack_with_no_layer": -0.133}, "r2SCAN": {"vacuum_step_hafnia_less_silica_eV": -1.118, "slab_gap_eV": 1.641, "highest_filled_state_shares": {"O": 0.92, "Si": 0.0, "Hf": 0.04, "Ce": 0.04}, "lowest_empty_state_shares": {"O": 0.04, "Si": 0.0, "Hf": 0.0, "Ce": 0.96}, "threshold_shift_V": -0.7, "largest_force_left_eV_per_angstrom": 0.113, "dopants": {"Ce": {"effective_coordination_number": 5.44, "oxygen_bond_angstrom": 2.237, "share_of_its_oxygens_on_Si": 0.32, "share_of_its_oxygens_on_Hf": 0.64}}, "Si_O_Si_bridges": 44, "oxygens_on_one_Si": 8, "O_O_bonds": 0}, "structure_from_the_learned_potentials": {"cell_angstrom": [10.5, 10.5, 28.0], "elements": "O O O Si O O Si Si O O O O O O Si O O Si Si O O O Si O O Si Si Si Si O O O Si Si O O O O O O O O O Si O Si O O O O O O Si Si Si O Si O Si O Si O O Si O Si Si O O O O O O O Hf Hf O O O Hf O O O Hf O Hf Hf O O O O Hf O Hf O O Hf O Hf O Hf O O Hf O Hf O O O O O O Hf O O O O Hf Hf Hf O O O O O Hf O Hf O O O Hf Hf Hf O O Hf O Hf O O O O O O O O O O Ce Ce O O O Ce Ce", "tags": "010101000100110001111001111100000010100001110011001100111000000011110011212111122111122221111111211112222122122221112211222111121211211221221121111111111111", "positions_angstrom": [[1.491, 1.993, 8.716], [9.171, 6.294, 11.608], [9.067, 2.102, 5.21], [5.906, 9.605, 10.741], [9.126, 8.83, 7.368], [3.087, 6.125, 12.213], [10.117, 4.784, 8.092], [3.852, 3.66, 6.379], [1.049, 8.034, 7.434], [5.247, 8.342, 10.026], [8.272, 7.332, 5.367], [5.706, 0.946, 7.937], [7.637, 2.046, 9.704], [0.343, 10.166, 8.739], [5.2, 6.271, 6.994], [8.322, 10.027, 5.172], [3.523, 3.583, 7.939], [0.854, 0.841, 9.661], [0.609, 5.211, 13.984], [0.568, 4.686, 12.366], [4.676, 0.017, 14.089], [2.605, 4.09, 5.467], [10.39, 8.672, 8.37], [2.051, 0.26, 10.605], [8.818, 3.524, 11.554], [8.685, 2.009, 10.96], [8.004, 9.967, 12.729], [9.77, 4.812, 11.292], [1.323, 4.971, 5.841], [8.034, 4.657, 5.564], [4.728, 7.453, 5.988], [4.507, 6.543, 8.441], [7.152, 0.854, 8.688], [3.943, 8.838, 6.284], [2.769, 7.767, 10.148], [4.949, 4.838, 6.289], [10.099, 4.767, 9.695], [9.481, 3.463, 7.388], [6.614, 1.457, 5.491], [8.233, 0.871, 7.469], [0.058, 4.29, 5.102], [7.047, 10.084, 9.671], [2.978, 1.74, 12.548], [3.985, 7.913, 9.118], [1.112, 4.947, 7.469], [1.286, 8.006, 5.822], [10.164, 1.511, 10.51], [3.685, 2.31, 10.2], [4.82, 10.1, 5.857], [6.773, 6.34, 7.255], [8.197, 0.955, 12.08], [9.892, 7.969, 9.731], [9.26, 3.594, 5.77], [5.319, 1.043, 6.347], [2.649, 3.066, 9.152], [3.157, 8.647, 12.759], [3.382, 1.002, 11.16], [9.29, 6.03, 7.452], [9.034, 8.709, 5.743], [0.013, 8.662, 5.094], [8.076, 6.075, 6.371], [2.578, 8.879, 5.433], [1.52, 6.485, 5.344], [8.101, 0.973, 5.846], [4.734, 0.17, 11.055], [2.504, 7.584, 11.758], [9.883, 7.754, 11.344], [0.899, 7.664, 11.814], [3.565, 8.89, 7.862], [4.25, 2.17, 5.951], [6.649, 9.292, 12.128], [9.188, 8.925, 12.244], [6.93, 5.376, 22.2], [5.22, 3.602, 18.913], [4.218, 5.613, 22.3], [4.412, 9.299, 18.448], [2.771, 5.756, 16.901], [1.422, 2.002, 16.313], [1.858, 4.364, 14.663], [4.335, 1.71, 22.339], [8.242, 0.262, 22.342], [7.901, 9.244, 17.263], [10.165, 3.63, 17.874], [6.924, 0.064, 16.026], [7.319, 1.736, 17.2], [7.0, 7.304, 21.514], [1.436, 3.569, 20.731], [5.297, 7.326, 22.733], [0.016, 3.493, 22.319], [3.394, 0.722, 17.821], [5.344, 9.299, 16.384], [1.52, 3.901, 16.979], [5.363, 5.229, 16.745], [5.043, 1.964, 17.799], [0.915, 6.778, 14.303], [9.637, 5.026, 14.586], [9.593, 9.084, 22.135], [0.309, 5.792, 17.016], [4.117, 5.327, 18.505], [2.838, 8.759, 17.178], [3.958, 5.11, 15.298], [8.059, 8.062, 22.906], [8.345, 6.186, 20.369], [9.208, 5.113, 21.894], [5.725, 1.96, 20.906], [9.546, 9.232, 18.469], [2.749, 2.12, 21.258], [4.928, 5.4, 20.485], [0.202, 8.674, 16.78], [2.364, 5.026, 21.737], [3.013, 0.002, 22.499], [8.517, 9.017, 20.425], [6.42, 3.882, 20.752], [2.559, 6.664, 19.343], [5.39, 1.535, 15.885], [2.326, 3.979, 18.874], [10.292, 6.773, 22.38], [4.208, 8.94, 21.969], [3.716, 8.943, 14.646], [8.879, 2.167, 18.292], [4.666, 3.66, 22.814], [5.526, 0.021, 22.46], [8.053, 3.3, 21.798], [5.776, 0.298, 18.819], [10.439, 7.373, 19.055], [9.312, 5.45, 18.615], [3.389, 9.543, 20.175], [9.42, 1.805, 21.676], [8.355, 1.217, 19.967], [0.24, 0.356, 22.287], [3.617, 3.346, 16.549], [1.541, 7.283, 17.7], [6.862, 0.12, 20.834], [1.473, 0.114, 17.032], [7.906, 10.2, 14.326], [2.911, 7.354, 22.195], [1.722, 0.224, 20.766], [7.547, 7.367, 14.832], [1.328, 6.831, 20.988], [5.833, 8.774, 20.566], [0.357, 1.892, 20.169], [0.094, 5.096, 20.311], [0.87, 8.8, 21.102], [4.988, 7.292, 18.354], [4.461, 7.02, 14.954], [7.932, 3.903, 19.204], [2.277, 10.266, 15.153], [9.883, 0.593, 17.521], [4.347, 3.846, 13.774], [9.504, 7.09, 15.389], [6.31, 7.199, 16.523], [1.018, 10.009, 18.961], [2.168, 4.264, 10.101], [8.244, 6.438, 17.278], [3.501, 1.677, 14.8], [2.999, 4.064, 12.061]]}, "structure_after_r2SCAN": {"cell_angstrom": [10.5, 10.5, 28.0], "elements": "O O O Si O O Si Si O O O O O O Si O O Si Si O O O Si O O Si Si Si Si O O O Si Si O O O O O O O O O Si O Si O O O O O O Si Si Si O Si O Si O Si O O Si O Si Si O O O O O O O Hf Hf O O O Hf O O O Hf O Hf Hf O O O O Hf O Hf O O Hf O Hf O Hf O O Hf O Hf O O O O O O Hf O O O O Hf Hf Hf O O O O O Hf O Hf O O O Hf Hf Hf O O Hf O Hf O O O O O O O O O O Ce Ce O O O Ce Ce", "tags": "010101000100110001111001111100000010100001110011001100111000000011110011212111122111122221111111211112222122122221112211222111121211211221221121111111111111", "positions_angstrom": [[1.491, 1.993, 8.716], [9.196, 6.245, 11.617], [9.067, 2.102, 5.21], [5.917, 9.582, 10.72], [9.126, 8.83, 7.368], [3.108, 6.071, 12.167], [10.117, 4.784, 8.092], [3.852, 3.66, 6.379], [1.049, 8.034, 7.434], [5.231, 8.326, 10.025], [8.272, 7.332, 5.367], [5.706, 0.946, 7.937], [7.636, 2.031, 9.717], [0.315, 10.172, 8.729], [5.2, 6.271, 6.994], [8.322, 10.027, 5.172], [3.523, 3.583, 7.939], [0.855, 0.834, 9.65], [0.683, 5.034, 13.912], [0.62, 4.586, 12.285], [4.609, -0.08, 14.001], [2.605, 4.09, 5.467], [10.39, 8.672, 8.37], [2.066, 0.223, 10.552], [8.815, 3.495, 11.558], [8.692, 1.98, 10.968], [8.019, 9.916, 12.71], [9.791, 4.762, 11.285], [1.323, 4.971, 5.841], [8.034, 4.657, 5.564], [4.728, 7.453, 5.988], [4.507, 6.543, 8.441], [7.152, 0.854, 8.688], [3.943, 8.838, 6.284], [2.746, 7.737, 10.123], [4.949, 4.838, 6.289], [10.096, 4.737, 9.688], [9.481, 3.463, 7.388], [6.614, 1.457, 5.491], [8.233, 0.871, 7.469], [0.058, 4.29, 5.102], [7.051, 10.062, 9.644], [2.97, 1.711, 12.476], [3.972, 7.905, 9.112], [1.112, 4.947, 7.469], [1.286, 8.006, 5.822], [10.178, 1.505, 10.517], [3.696, 2.277, 10.149], [4.82, 10.1, 5.857], [6.773, 6.34, 7.255], [8.212, 0.909, 12.073], [9.907, 7.939, 9.72], [9.26, 3.594, 5.77], [5.319, 1.043, 6.347], [2.646, 3.057, 9.136], [3.171, 8.569, 12.732], [3.392, 0.966, 11.106], [9.29, 6.03, 7.452], [9.034, 8.709, 5.743], [0.013, 8.662, 5.094], [8.076, 6.075, 6.371], [2.578, 8.879, 5.433], [1.52, 6.485, 5.344], [8.101, 0.973, 5.846], [4.76, 0.166, 11.02], [2.507, 7.525, 11.734], [9.896, 7.708, 11.328], [0.904, 7.613, 11.814], [3.565, 8.89, 7.862], [4.25, 2.17, 5.951], [6.665, 9.256, 12.098], [9.2, 8.88, 12.218], [6.934, 5.205, 22.068], [5.267, 3.468, 18.781], [4.222, 5.442, 22.168], [4.406, 9.148, 18.314], [2.804, 5.612, 16.776], [1.439, 1.867, 16.201], [1.933, 4.171, 14.545], [4.339, 1.54, 22.207], [8.246, 0.091, 22.21], [7.879, 9.069, 17.208], [10.197, 3.465, 17.751], [6.959, -0.044, 16.014], [7.338, 1.63, 17.117], [7.004, 7.133, 21.381], [1.44, 3.398, 20.598], [5.3, 7.155, 22.6], [0.02, 3.323, 22.187], [3.359, 0.562, 17.722], [5.361, 9.16, 16.249], [1.541, 3.76, 16.883], [5.402, 5.088, 16.626], [4.998, 1.828, 17.688], [1.003, 6.59, 14.25], [9.717, 4.82, 14.514], [9.596, 8.913, 22.003], [0.351, 5.621, 16.922], [4.152, 5.189, 18.388], [2.871, 8.586, 16.971], [4.013, 5.003, 15.206], [8.063, 7.891, 22.774], [8.349, 6.016, 20.236], [9.212, 4.942, 21.761], [5.729, 1.789, 20.774], [9.561, 9.048, 18.361], [2.753, 1.949, 21.125], [4.932, 5.23, 20.353], [0.204, 8.491, 16.656], [2.368, 4.855, 21.604], [3.017, -0.168, 22.367], [8.521, 8.846, 20.292], [6.424, 3.711, 20.619], [2.58, 6.527, 19.212], [5.383, 1.359, 15.817], [2.354, 3.839, 18.759], [10.295, 6.602, 22.247], [4.212, 8.769, 21.837], [3.712, 8.834, 14.644], [8.919, 2.008, 18.187], [4.669, 3.49, 22.682], [5.53, -0.15, 22.327], [8.057, 3.13, 21.666], [5.776, 0.131, 18.657], [10.456, 7.204, 18.93], [9.328, 5.283, 18.491], [3.39, 9.377, 20.037], [9.424, 1.634, 21.544], [8.361, 1.041, 19.839], [0.244, 0.185, 22.154], [3.647, 3.196, 16.464], [1.566, 7.128, 17.571], [6.866, -0.05, 20.701], [1.446, -0.023, 16.893], [7.926, 10.117, 14.306], [2.915, 7.183, 22.063], [1.726, 0.053, 20.634], [7.593, 7.208, 14.703], [1.332, 6.66, 20.856], [5.837, 8.604, 20.434], [0.347, 1.732, 20.018], [0.104, 4.927, 20.176], [0.874, 8.629, 20.97], [5.008, 7.149, 18.219], [4.484, 6.894, 14.853], [7.975, 3.74, 19.087], [2.233, 10.146, 15.03], [9.873, 0.417, 17.375], [4.414, 3.742, 13.679], [9.54, 6.916, 15.263], [6.35, 7.072, 16.405], [1.02, 9.831, 18.822], [2.18, 4.257, 10.08], [8.294, 6.307, 17.145], [3.483, 1.569, 14.706], [3.103, 4.016, 11.99]]}, "run_times": ["melt and quench of 2 cells with the learned potential PET-MAD, 64 runs (156 atoms): 2,606 to 5,207 s each on 4 vCPUs (AMD EPYC, Intel Xeon).", "r²SCAN relaxation, 128 runs (156 atoms): 310 to 4,120 s each on 16 vCPUs (AMD EPYC, Intel Xeon).", "HSE06 single point, 4 runs (156 atoms): 414 to 1,351 s each on 16 vCPUs (AMD EPYC)."]}